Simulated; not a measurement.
{"formula": "Yb2Zn3Ge3", "space_group": "C2/m", "property": "orbital make-up of the electronic states", "method": {"name": "r²SCAN, with Löwdin's projections of the states", "program": "our DFT code", "known_error": "In our tests on 61 crystals, our DFT code and VASP agreed within 0.05 eV on a centre and 1 point on a share nine times in ten, but another choice of orbitals often changes a share by 10 to 60% of itself, and typically moves a centre by 0.1 eV, or by 0.3 for an early metal's d and 0.7 for a metal's p."}, "notes": ["Our DFT code projects the states on free atoms' orbitals, made orthogonal by Löwdin's method, and our own script averages over energy, so counts and shares are approximate.", "A shell's centre is the mean energy of the middle 80% of its filled states, over all its element's atoms, and its marks are the means around their 10% and 90% points. Its count includes its share of the bonds, so a formally empty shell has one too.", "In our tests against measurement (in arXiv:1505.05245 and arXiv:2007.11150), r²SCAN put the d states of Zn and Cd 1.6 to 3.2 eV too high.", "Energies are from the Fermi level, and states are counted down to −12 eV, or −17 for Yb 5d, Zn 3d, Ge 4s and Ge 4p. A shell may have gaps between its marks, so its centre is a mean and needn't be a level. Weight in a distant band can pull a mark far out, and the centre too.", "Densities of states are of both spins, and are converged to about 5%, except beside narrow peaks and in dips. Those at the Fermi level are averaged over about 0.1 eV, so beside a steep edge they take in its tail.", "The rest of the states lies in shells that aren't named, such as most elements' outer s, or in no orbital, as between the atoms. Most metals' empty p shells aren't projected on, so their neighbours' counts and shares take in part of that weight.", "The d shell of Yb is wide enough to take in part of the neighbours' states, so its weight in the filled states and at the Fermi level can be too high.", "These states are calculated without spin–orbit coupling, which would split Yb 4f.", "The remaining notes are on the crystal's structure and ground state.", "r²SCAN binds trivalent Yb too weakly, by about 0.6 eV for each Yb atom beyond its usual error, and divalent YbCl₂ by 0.4, in our tests against measurement. It also puts Yb's filled 4f levels too high, which narrows the gap of a compound of divalent Yb or closes it."], "caution": "The crystal's structure or ground state is in some doubt; see the notes after the results.", "values": {"filled_shells": {"Yb 5d": {"electrons_per_atom": 2.1, "centre_eV": -4.04, "lower_mark_eV": -9.8, "upper_mark_eV": -0.7}, "Yb 4f": {"electrons_per_atom": 13.7, "centre_eV": -0.29, "lower_mark_eV": -0.4, "upper_mark_eV": -0.2}, "Zn 3d": {"electrons_per_atom": 9.9, "centre_eV": -7.72, "lower_mark_eV": -8.1, "upper_mark_eV": -7.3}, "Ge 4s": {"electrons_per_atom": 1.4, "centre_eV": -8.83, "lower_mark_eV": -10.6, "upper_mark_eV": -4.0}, "Ge 4p": {"electrons_per_atom": 3.5, "centre_eV": -2.8, "lower_mark_eV": -6.3, "upper_mark_eV": -0.9}}, "states_at_the_fermi_level_per_eV_per_atom": 0.55, "mean_states_per_eV_per_atom_in_ranges_from_the_fermi_level": {"−1.5 to 0 eV": 2.59, "−0.3 to 0 eV": 6.59, "0 to 0.3 eV": 0.28, "0 to 1.5 eV": 0.26}, "shares_at_the_fermi_level_percent": {"Yb 4f": 67, "Ge 4p": 18, "Yb 5d": 11, "Ge 4s": 1, "Zn 3d": 1, "the rest": 3}, "states_at_the_fermi_level_per_eV_per_atom_of_its_element": {"Yb 5d": 0.24, "Yb 4f": 1.46, "Zn 3d": 0.009, "Ge 4s": 0.012, "Ge 4p": 0.26}}, "structure": {"cell": {"a": 15.644, "b": 4.259, "c": 11.404, "beta": 126.16}, "sites": [["Yb", "4i", 0.0666, 0, 0.4119], ["Yb", "4i", 0.2374, 0, 0.8316], ["Zn", "4i", 0.0774, 0, 0.1419], ["Zn", "4i", 0.2665, 0, 0.4], ["Zn", "4i", 0.4395, 0, 0.1719], ["Ge", "4i", 0.1205, 0, 0.9641], ["Ge", "4i", 0.3463, 0, 0.6793], ["Ge", "4i", 0.4146, 0, 0.3753]], "relaxed_in": "r²SCAN", "starting_structure": "a calculated one from the Materials Project"}, "ground_state": {"method": "r²SCAN", "program": "our DFT code", "energy_above_hull_meV_per_atom": 0, "magnetic_order": "none"}, "notes_on_the_results": {"notes": ["Within 1.5 eV of the Fermi level the density of states, per eV and atom and averaged over about 0.1 eV, is highest (13.61) at −0.30 eV. It stays above half of that from −0.42 to −0.18 eV. Within 1.5 eV of the Fermi level it is lowest (0.13) at +0.45 eV.", "The remaining notes are on the crystal's structure and ground state.", "Spin–orbit coupling takes the ground state's density of states at the Fermi level from 0.55 to 2.03 per eV per atom. So large a change may come from a sharp peak, and is then unreliable."]}, "run_times": {"this_property": ["Our DFT code, r²SCAN single point with density of states (16 atoms, 9×9×9 k-mesh, 17×17×17 k-mesh for the density of states): 6.5 min on 16 vCPUs (AMD EPYC)."]}}